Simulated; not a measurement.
{"formula": "KSn2VCl8", "space_group": "P-1", "property": "magnetic ground state among collinear orders", "method": {"name": "r²SCAN+U+rVV10 (U = 1 eV on V)", "program": "dft", "known_error": "On oxides and halides with a U in our tests, it told rightly whether a magnet has a net moment or is an antiferromagnet in 158 of 184, missed measured ordered moments by 0.3 μB on average, and gave an order to 10 of 11 that really have none. Its competing phases and elements may have used any of our builds. Put on one zero, their energies agreed within 0.13 meV per atom in nine of ten, but about one magnetic run in fifty ended in another state."}, "notes": ["The moments are spins alone, and a site's is that within a sphere whose radius is about 0.4 of its atom's shortest bond.", "The values with spin–orbit coupling rest on a further run, with no atom moved and the spins started along c. All the others leave it out.", "In our tests on five chlorides and bromides, the gap in r²SCAN with a U was up to 1.5 eV too narrow."], "caution": "Some of these results are doubtful; see the notes after them.", "values": {"magnetic_order": "ferromagnetic", "kind_of_order_is_decided_in_this_method": false, "net_moment_μB_per_formula_unit": 2.0, "magnetisation_T": 0.073, "site_moments_μB": {"V": 1.74}, "with_spin_orbit": {"sizes_of_spin_moments_μB": {"V": 1.74}, "net_spin_moment_μB_per_formula_unit": 2.0}, "without_it_on_the_same_k_points": {"sizes_of_spin_moments_μB": {"V": 1.74}, "net_spin_moment_μB_per_formula_unit": 2.0}, "list_of_orders": [{"order": "spins opposed in all of the V–V pairs at 6.35 Å, all at 6.49 Å and all at 8.19 Å", "energy_meV_per_magnetic_atom": -0.1}, {"order": "spins opposed in none of the V–V pairs at 6.35 Å, all at 6.49 Å and all at 8.19 Å", "energy_meV_per_magnetic_atom": 0.0}, {"order": "spins opposed in all of the V–V pairs at 6.35 Å, all at 6.49 Å and none at 8.19 Å", "energy_meV_per_magnetic_atom": 0.0}, {"order": "spins opposed in none of the V–V pairs at 6.35 Å, none at 6.49 Å and all at 8.19 Å", "energy_meV_per_magnetic_atom": 0.0}, {"order": "parallel spins", "energy_meV_per_magnetic_atom": 0}]}, "structure": {"cell": {"a": 6.354, "b": 6.49, "c": 8.19, "alpha": 87.18, "beta": 72.48, "gamma": 95.45}, "sites": [["K", "1a", 0, 0, 0], ["Sn", "2i", 0.3654, 0.4493, 0.2699], ["V", "1b", 0, 0, 0.5], ["Cl", "2i", 0.0986, 0.694, 0.6118], ["Cl", "2i", 0.2226, 0.1973, 0.6318], ["Cl", "2i", 0.2514, 0.5654, 0.0023], ["Cl", "2i", 0.3223, 0.0431, 0.2343]], "relaxed_in": "r²SCAN+U+rVV10 (U = 1 eV on V)", "starting_structure": "a calculated one from the Alexandria database"}, "ground_state": {"method": "r²SCAN+U+rVV10", "program": "dft", "energy_above_hull_meV_per_atom": 42}, "notes_on_the_results": {"notes": ["By their coarse meshes of k-points, the list's energies can be several meV off.", "The lowest orders that were compared lie within 1 meV per magnetic atom of each other, so in this method the crystal would order only below about 10 K, if at all, unless other pairs of spins couple more strongly.", "The crystal's relaxation moved far from the starting structure.", "The magnetic order is undecided, since the lowest states are too close to rank with confidence. One of them has opposed spins and no net moment, and the values are for another.", "No state is clearly lower than this one, of those found from 13 collinear starts. The list's distances and energies, per V, are from rougher runs with fewer k-points, on the structure relaxed from parallel spins. With the full k-points, and relaxed only where that promised a gain, the best other state lies 0.1 meV per V lower. That is so slight that parallel spins are shown by convention. The gap depends on the order: in r²SCAN+U+rVV10 and on the same k-points, another state, with opposed spins and no net moment, has a gap that is 0.19 eV wider. The list leaves out further states, from 0.0 up.", "The electrons with a U may settle in several states, and this is the lowest that a search found in this cell."]}}